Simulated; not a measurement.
{"formula": "TiTaPd4", "space_group": "P4/mmm", "property": "plasma frequency and Fermi velocity", "method": {"name": "r²SCAN", "program": "The DFT code and BoltzTraP2 26.3.1", "known_error": "In our tests on 28 metals, its plasma frequencies missed the measured ones by 13% in the median and were mostly too high, most of all in the magnets Fe and FeSn, at 1.7 and 2.6 times the measured."}, "notes": ["BoltzTraP2 interpolated the bands from 216 irreducible k-points. The sums over the Fermi surface are at 300 K, without spin–orbit coupling. The plasma frequency is Drude's, unscreened. All electrons are taken to have one mean free path λ, which isn't calculated. Correlations that make electrons heavier are left out."], "structure": {"cell": {"a": 3.316, "c": 8.475}, "sites": [["Ti", "1a", 0, 0, 0], ["Ta", "1d", 0.5, 0.5, 0.5], ["Pd", "2g", 0, 0, 0.3387], ["Pd", "2h", 0.5, 0.5, 0.16]], "relaxed_in": "r²SCAN", "starting_structure": "a calculated one from the Alexandria database"}, "values": {"plasma_frequency_eV": 3.99, "rms_fermi_velocity_1e5_m_per_s": 5.38, "resistivity_times_mean_free_path_1e-16_ohm_m2": 17.3, "lowest_plasma_frequency_eV": 3.27, "highest_plasma_frequency_eV": 4.3, "resistivity_times_mean_free_path_along_best_axis_1e-16_ohm_m2": 14.7, "resistivity_times_mean_free_path_along_worst_axis_1e-16_ohm_m2": 26.4}, "ground_state": {"method": "r²SCAN", "program": "dft", "energy_above_hull_meV_per_atom": 13, "magnetic_order": "none"}, "notes_on_the_results": {"notes": ["The plasma frequency is 4.30 eV in the ab plane and 3.27 along c, with a root mean square of 3.99. On their own k-mesh, these sums have 0.33 states per eV and atom at the Fermi level.", "The resistivity times λ is 14.7 × 10⁻¹⁶ Ω m² in the ab plane and 26.4 along c, with a harmonic mean of 17.3.", "The remaining notes are on the crystal's structure and ground state.", "The crystal's relaxation began in space group Pmmm with 6 atoms in the primitive cell, and ended within 0.03 Å of the higher symmetry of space group P4/mmm."]}, "run_times": {"this_property": ["r²SCAN single point with band energies, 3 runs (6 atoms, 486 k-points): from 13 s (bands at 90 k-points) to 29 s (bands at 320 k-points) on 4 vCPUs (AMD EPYC), summing to 60 s.", "BoltzTraP2, band interpolation and Boltzmann transport, 2 runs (6 atoms, 4 bands): 5 s (216 irreducible k-points) and 6 s (90 irreducible k-points) on 4 vCPUs (AMD EPYC).", "Together these used 4.7 vCPU-minutes."]}}